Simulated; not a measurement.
{"formula": "Sr6ZrO8", "space_group": "Fm-3m", "property": "point defect", "of": {"defect": "V on Zr's site"}, "method": {"name": "HSE06 supercell at one k-point, with the atoms held where r²SCAN left them after a search in PBEsol, and corrected for its size", "program": "VASP 6.6.1, with our DFT code for the band gap and the permittivities, and pydefect 0.10.1 for the correction", "known_error": "Twelve levels of V to Ni in five semiconductors, none an oxide or halide, lay 0.2 eV too near the valence band on average and up to 0.75."}, "notes": ["VASP then ran HSE06 on five of the defect's structures and on the perfect cell, with the atoms held. Those are the states that were stable in r²SCAN or might become so, with any other spin that lay lowest in PBEsol but that neither of the two could hold, and the hybrid hasn't tested any other charge. The valence-band top is the perfect cell's highest level, moved by r²SCAN's step from its k-point to the true top, and the gap of 5.3 eV is HSE06's by our DFT code.", "Where V has a partly filled d or f shell, its levels are less sure, since its structures and spins come from semilocal functionals, and a hybrid too can misplace such a shell.", "Only the nearest neighbours are listed, so longer bonds may be left out.", "The remaining notes are on the crystal's structure and ground state.", "The gap in r²SCAN is typically 20 to 30% too narrow, by our tests."], "caution": "Some of these results are doubtful; see the notes after them.", "values": {"host_band_gap_eV": 5.3, "stable_charges": [1, 0, -1, -2], "transition_levels": [{"charges": "+1/0", "above_valence_band_eV": 2.3, "below_conduction_band_eV": 3.0}, {"charges": "0/-1", "above_valence_band_eV": 3.38, "below_conduction_band_eV": 1.92}, {"charges": "-1/-2", "above_valence_band_eV": 4.74, "below_conduction_band_eV": 0.56}]}, "structure": {"cell": {"a": 10.145}, "sites": [["Sr", "24d", 0, 0.25, 0.25], ["Zr", "4a", 0, 0, 0], ["O", "8c", 0.25, 0.25, 0.25], ["O", "24e", 0.211, 0, 0]], "relaxed_in": "r²SCAN", "starting_structure": "a calculated one from the Alexandria database"}, "ground_state": {"method": "r²SCAN", "program": "our DFT code", "energy_above_hull_meV_per_atom": 19, "magnetic_order": "none"}, "notes_on_the_results": {"notes": ["Charges from +1 to −3 were calculated, in a supercell of 60 atoms whose images lie 10.1 Å apart. There, at one mean-value k-point, away from Γ, VASP relaxed 24 defect structures with PBEsol, and then, with r²SCAN, the best at each charge that the defect held. A relaxation stops, often at its first step in the second functional, once it is predicted to gain under 4 meV more in the first or 8 meV in the second, and that gain is counted. One that runs out of steps may have up to 50 meV left. The size correction (after Kumagai and Oba) uses a static permittivity of 13.7.", "As the Fermi level rises through the gap, the defect's charge goes from +1 to 0, then −1, then −2. (+1/0) lies 2.30 eV above the valence-band top and 3.00 eV below the conduction-band bottom. (0/−1) lies 3.38 eV above the valence-band top and 1.92 eV below the conduction-band bottom. (−1/−2) lies 4.74 eV above the valence-band top and 0.56 eV below the conduction-band bottom.", "Counting from the valence-band top, the study from r²SCAN's energies, in the same gap, has (+1/0) at 2.86 eV; (0/−1) at 3.72 eV; (−1/−2) at 4.77 eV.", "At a charge of +1, it has 6 O at 1.94 Å, where Zr had 6 O at 2.14 Å. At a charge of 0, with one unpaired electron and 92% of the atoms' spin on one V, it has 6 O at 1.93 to 2.08 Å, where Zr had 6 O at 2.14 Å. At a charge of −1, with two unpaired electrons and 98% of the atoms' spin on one V, it has 6 O at 2.09 to 2.24 Å, where Zr had 6 O at 2.14 Å. At a charge of −2, with three unpaired electrons and 99% of the atoms' spin on one V, it has 6 O at 2.28 Å, where Zr had 6 O at 2.14 Å.", "In HSE06 some of the charge is in a band at a charge of −3, so that state is left out.", "HSE06 often makes so wide a gap too narrow, by a few tenths of an eV or, in the widest, by over 2 eV, so levels may lie further from one edge or both than is given, and one just inside the true gap may be missed."]}, "run_times": {"this_property": ["Our DFT code, r²SCAN single point (15 atoms, 4×4×4 k-mesh): 7 s on 4 vCPUs (Intel Xeon 6975P-C).", "Our DFT code, HSE06 single point with band energies (15 atoms, 3×3×3 k-mesh, bands at 1 k-point): 19 s on 16 vCPUs (AMD EPYC).", "Our DFT code, r²SCAN single point with band energies (15 atoms, 4×4×4 k-mesh, bands at 4 k-points): 6 s on 4 vCPUs (Intel Xeon).", "Our DFT code, r²SCAN DFPT Γ-point phonons, permittivity and Born charges with their ground state (15 atoms, 4×4×4 k-mesh, further k-points of its own for the field's response): 73 s on 4 vCPUs (AMD EPYC 9R45).", "pydefect, finite-size charge corrections, 29 runs: 2 to 3 s each on 4 vCPUs, summing to 61 s.", "Its runs, timed or not, include those on the perfect crystal, and the semilocal search for the defect's structures."]}}